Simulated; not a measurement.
{"material": "amorphous SiO₂/largely crystalline HfO₂ with an oxide layer of 50% Gd and 50% Ho", "family": "dipole layers between amorphous silica and largely crystalline hafnia", "design": {"dopant": "Ho", "codopant": "Gd", "share": 50}, "added_cations_1e14_per_cm2": {"Gd": 3.63, "Ho": 3.63}, "method": "Learned potentials made this structure. NEP89 quenched the two films, and PET-MAD relaxed them, and then, with every mass set to 25 u, melted the middle of the stack at 5000 K, held it at 3200 K for 4.5 ps, cooled it to 1400 K in 9 ps and then to 100 K, and relaxed it. r²SCAN in VASP at 420 eV (PAW, Γ point, dipole correction) then relaxed it for up to 12 steps, towards 0.12 eV/Å. Atoms tagged 0 stayed where the potentials put them, and those tagged 2 moved as one body. A threshold shift is the vacuum step of a blank, which is the same stack with a layer of HfO₂, less this stack's. The learned potential is poor for open 4f shells, so it melted Y in place of Gd, and only the DFT relaxation tells the two apart. There Gd is trivalent, with its 4f electrons held in the core, so their levels are left out of the gap. The learned potential is poor for open 4f shells, so it melted Y in place of Ho, and only the DFT relaxation tells the two apart. There Ho is trivalent, with its 4f electrons held in the core, so their levels are left out of the gap. Our DFT code has no PAW file of Eu, Gd or Yb with 4f in the core, so VASP calculated these cells. The undoped ones are our DFT code's.", "check_against_measurements": "This method missed its check: for six elements, differences between mean shifts were 0.32 V off, where 0.25 was allowed and predicting no change gives 0.44. That supports a large change's direction, and not its size. The other quantities are unchecked. Measured with Gd alone, in other stacks: about −0.35 V from a cap of unknown dose, though +0.11 V without the gate's silicon overlayer (Caraveo-Frescas et al., Applied Physics Letters, 2012). No measured shift was compared for Ho.", "limits": "There is no silicon channel, gate metal or fixed charge, and the layer was put at the interface by hand. The potentials have no explicit long-range electrostatics. PET-MAD's energies favour large dipoles more than r²SCAN's do, so it probably exaggerates differences between layers. The slab's free faces can set its gap. The melt's height is fixed by an assumed volume for each oxide, which the added thickness mostly repeats.", "note": "This is one small glass. Its step scatters from glass to glass by 0.6 to 1.2 V, depending on the layer, so only the mean of many is a prediction. A state's shares are of its weight inside VASP's PAW spheres, and another division would give other shares.", "caution": "Some of these results are doubtful; see the notes after them.", "zero_of_the_shifts": "The blank only adds HfO₂ to HfO₂, which should shift nothing, yet its vacuum step lies 0.26 ± 0.05 V from that of the stack with no layer, for an unknown cause. So the zero of these shifts is unsure by about that much, and those from the blank were mostly more negative than the measured ones.", "threshold_shift_of_all_cells_V": {"mean": -0.358, "standard_error": 0.07, "cells": 127, "mean_from_the_stack_with_no_layer": -0.099}, "r2SCAN": {"vacuum_step_hafnia_less_silica_eV": 0.157, "slab_gap_eV": 3.76, "highest_filled_state_shares": {"O": 0.94, "Si": 0.0, "Hf": 0.05, "Ho": 0.01, "Gd": 0.0}, "lowest_empty_state_shares": {"O": 0.24, "Si": 0.11, "Hf": 0.0, "Ho": 0.05, "Gd": 0.59}, "threshold_shift_V": -1.447, "largest_force_left_eV_per_angstrom": 0.492, "dopants": {"Gd": {"effective_coordination_number": 4.78, "oxygen_bond_angstrom": 2.257, "share_of_its_oxygens_on_Si": 0.41, "share_of_its_oxygens_on_Hf": 0.53}, "Ho": {"effective_coordination_number": 4.83, "oxygen_bond_angstrom": 2.233, "share_of_its_oxygens_on_Si": 0.47, "share_of_its_oxygens_on_Hf": 0.53}}, "Si_O_Si_bridges": 43, "oxygens_on_one_Si": 10, "O_O_bonds": 0}, "structure_from_the_learned_potentials": {"cell_angstrom": [10.5, 10.5, 29.0], "elements": "O Si O Si O O O Si Si Si Si O O O O O O O Si O O O O O O O O Si Si O O O Si Si Si Si O O O O O Si O Si Si O O Si O O O Si Si Si O O Si O O O O O O O O O O Si Si O O Si O O O Hf Hf O O O O Hf Hf O O Hf O O O Hf Hf O Hf O O O O O O Hf Hf Hf O Hf Hf O O O O O O O O O Hf Hf Hf O O O O Hf Hf O O O Hf O O Hf O Hf Hf O Hf O O O O Hf O O O O Ho O O Gd Ho O Ho O Gd Ho Gd O O O Gd O O O O O", "tags": "00011100100010000111001100100010110000110000111000011111110011111011111012211122112222122111112111222211121111111112222122222211112121212212222211111111111111111111", "positions_angstrom": [[5.39, 8.342, 5.712], [2.246, 3.444, 5.796], [2.34, 6.485, 7.78], [2.48, 9.683, 11.341], [8.972, 5.468, 10.384], [7.026, 7.264, 12.262], [1.194, 2.421, 5.078], [0.856, 8.887, 6.294], [7.667, 4.651, 9.926], [4.861, 2.137, 6.41], [2.404, 6.354, 6.151], [0.125, 1.775, 7.403], [9.628, 9.806, 10.244], [1.341, 10.381, 5.857], [5.27, 7.155, 8.028], [6.27, 3.005, 6.422], [5.158, 4.375, 8.271], [3.001, 3.242, 9.889], [0.097, 0.672, 10.622], [4.693, 6.066, 12.202], [3.773, 2.955, 5.503], [7.704, 4.504, 8.306], [10.119, 9.279, 14.434], [2.379, 5.573, 13.358], [3.962, 6.274, 5.782], [1.108, 8.76, 7.892], [2.291, 8.559, 10.054], [6.443, 4.4, 7.275], [5.823, 9.786, 6.326], [7.312, 9.922, 5.737], [7.421, 0.588, 10.228], [1.628, 7.661, 5.556], [3.853, 4.941, 13.101], [3.701, 2.348, 11.184], [0.986, 2.712, 8.383], [5.941, 8.342, 8.883], [6.418, 5.698, 6.283], [5.719, 9.681, 7.954], [2.896, 9.051, 12.727], [7.674, 8.728, 14.218], [4.353, 1.982, 7.962], [0.433, 1.247, 5.9], [5.031, 0.62, 5.852], [8.786, 10.09, 6.289], [8.765, 9.188, 15.38], [5.298, 7.991, 10.354], [7.36, 1.626, 12.785], [1.553, 7.498, 8.793], [9.752, 8.802, 6.026], [9.444, 0.815, 5.438], [1.853, 4.984, 5.461], [0.754, 5.628, 13.025], [0.03, 5.102, 10.157], [5.866, 6.742, 11.265], [8.246, 0.079, 16.006], [0.989, 10.337, 11.666], [7.9, 1.782, 11.304], [5.162, 2.525, 10.419], [0.121, 3.906, 9.03], [8.699, 10.322, 7.905], [7.524, 8.504, 9.309], [6.396, 5.553, 10.321], [3.716, 3.396, 12.478], [0.585, 6.529, 9.6], [1.02, 1.512, 9.593], [2.088, 3.343, 7.395], [0.647, 4.748, 11.613], [8.242, 9.97, 9.383], [4.45, 3.141, 9.068], [9.547, 1.642, 11.35], [3.294, 0.766, 11.236], [5.295, 6.881, 6.426], [0.822, 2.23, 18.22], [7.769, 0.485, 23.918], [7.441, 9.235, 22.104], [4.659, 5.657, 19.749], [7.372, 0.562, 18.711], [0.763, 7.49, 20.276], [10.21, 0.49, 23.867], [4.912, 9.241, 21.908], [3.377, 9.004, 18.134], [2.078, 3.923, 18.437], [1.079, 3.985, 22.393], [2.518, 3.984, 23.92], [4.959, 7.49, 23.866], [8.915, 5.735, 23.493], [8.407, 9.36, 18.394], [7.769, 3.985, 23.922], [2.192, 2.235, 22.105], [9.948, 2.267, 19.765], [7.382, 7.62, 18.107], [3.473, 3.925, 19.958], [7.254, 3.915, 18.283], [6.049, 0.494, 20.303], [2.519, 0.484, 23.919], [5.403, 4.935, 17.91], [8.721, 4.006, 19.878], [0.812, 0.521, 20.198], [7.441, 2.236, 22.106], [3.664, 5.734, 23.494], [3.664, 9.233, 23.493], [6.329, 3.986, 22.394], [3.101, 5.903, 18.397], [9.778, 5.694, 19.807], [9.876, 9.269, 19.819], [2.191, 9.235, 22.105], [8.323, 5.714, 17.928], [5.358, 1.193, 15.506], [8.783, 0.552, 20.171], [0.771, 3.975, 20.232], [3.353, 2.203, 18.089], [6.056, 4.01, 20.217], [1.681, 7.274, 16.333], [0.577, 5.649, 18.235], [4.615, 2.195, 19.811], [1.078, 0.485, 22.394], [8.915, 2.236, 23.495], [10.21, 3.99, 23.863], [10.164, 2.242, 21.909], [8.782, 7.439, 19.832], [7.77, 7.485, 23.919], [1.079, 7.485, 22.391], [8.914, 9.235, 23.494], [2.519, 7.484, 23.917], [10.163, 9.244, 21.908], [10.162, 5.744, 21.908], [4.664, 9.176, 19.768], [6.081, 7.336, 16.525], [0.757, 9.272, 18.323], [1.982, 7.576, 18.682], [2.191, 5.734, 22.105], [2.022, 0.479, 18.314], [6.328, 7.485, 22.393], [5.931, 2.14, 18.282], [6.328, 0.484, 22.393], [3.503, 7.529, 20.164], [7.442, 5.734, 22.107], [10.21, 7.49, 23.864], [6.043, 7.364, 19.776], [3.664, 2.234, 23.495], [4.914, 2.241, 21.911], [4.959, 3.989, 23.866], [4.96, 0.487, 23.865], [4.912, 5.744, 21.91], [10.224, 6.134, 16.274], [8.895, 7.884, 16.371], [3.505, 0.413, 19.819], [7.349, 1.748, 14.968], [1.907, 8.96, 14.719], [6.992, 3.483, 16.23], [5.988, 7.259, 14.352], [0.23, 7.134, 12.686], [4.63, 9.8, 16.371], [3.696, 6.179, 16.297], [9.133, 8.446, 12.495], [10.458, 5.168, 14.347], [7.661, 3.228, 10.634], [2.748, 4.214, 16.518], [4.72, 3.075, 16.457], [4.087, 8.145, 15.01], [4.686, 5.032, 14.517], [2.474, 10.494, 16.266], [8.5, 2.189, 18.217], [5.934, 9.57, 18.15]]}, "structure_after_r2SCAN": {"cell_angstrom": [10.5, 10.5, 29.0], "elements": "O Si O Si O O O Si Si Si Si O O O O O O O Si O O O O O O O O Si Si O O O Si Si Si Si O O O O O Si O Si Si O O Si O O O Si Si Si O O Si O O O O O O O O O O Si Si O O Si O O O Hf Hf O O O O Hf Hf O O Hf O O O Hf Hf O Hf O O O O O O Hf Hf Hf O Hf Hf O O O O O O O O O Hf Hf Hf O O O O Hf Hf O O O Hf O O Hf O Hf Hf O Hf O O O O Hf O O O O Ho O O Gd Ho O Ho O Gd Ho Gd O O O Gd O O O O O", "tags": "00011100100010000111001100100010110000110000111000011111110011111011111012211122112222122111112111222211121111111112222122222211112121212212222211111111111111111111", "positions_angstrom": [[5.39, 8.342, 5.712], [2.246, 3.444, 5.796], [2.34, 6.485, 7.78], [2.562, 9.582, 11.275], [9.002, 5.437, 10.433], [7.056, 7.095, 12.163], [1.194, 2.421, 5.078], [0.856, 8.887, 6.294], [7.704, 4.621, 9.924], [4.861, 2.137, 6.41], [2.404, 6.354, 6.151], [0.125, 1.775, 7.403], [9.69, 9.736, 10.192], [1.341, 10.381, 5.857], [5.27, 7.155, 8.028], [6.27, 3.005, 6.422], [5.158, 4.375, 8.271], [3.048, 3.164, 9.899], [0.17, 0.602, 10.554], [4.663, 5.868, 12.028], [3.773, 2.955, 5.503], [7.704, 4.504, 8.306], [10.193, 9.1, 14.331], [2.493, 5.284, 13.394], [3.962, 6.274, 5.782], [1.108, 8.76, 7.892], [2.35, 8.466, 9.987], [6.443, 4.4, 7.275], [5.823, 9.786, 6.326], [7.312, 9.922, 5.737], [7.468, 0.554, 10.168], [1.628, 7.661, 5.556], [3.959, 4.705, 12.982], [3.782, 2.179, 11.116], [0.986, 2.712, 8.383], [5.941, 8.342, 8.883], [6.418, 5.698, 6.283], [5.719, 9.681, 7.954], [2.949, 8.884, 12.628], [7.772, 8.446, 14.141], [4.353, 1.982, 7.962], [0.433, 1.247, 5.9], [5.031, 0.62, 5.852], [8.786, 10.09, 6.289], [8.889, 8.819, 15.31], [5.303, 7.96, 10.347], [7.463, 1.487, 12.698], [1.553, 7.498, 8.793], [9.752, 8.802, 6.026], [9.444, 0.815, 5.438], [1.853, 4.984, 5.461], [0.882, 5.368, 13.006], [0.059, 5.096, 10.14], [5.844, 6.652, 11.199], [8.328, -0.37, 16.073], [1.089, 10.276, 11.57], [7.979, 1.727, 11.236], [5.238, 2.443, 10.361], [0.121, 3.906, 9.03], [8.699, 10.322, 7.905], [7.535, 8.47, 9.276], [6.412, 5.512, 10.223], [3.771, 3.15, 12.438], [0.541, 6.543, 9.569], [1.089, 1.48, 9.542], [2.088, 3.343, 7.395], [0.794, 4.682, 11.503], [8.285, 9.918, 9.374], [4.484, 3.128, 9.07], [9.626, 1.604, 11.233], [3.42, 0.592, 11.102], [5.295, 6.881, 6.426], [1.045, 1.711, 17.88], [8.01, -0.042, 23.546], [7.682, 8.708, 21.732], [4.835, 5.138, 19.428], [7.627, 0.051, 18.298], [0.986, 6.965, 19.927], [10.451, -0.038, 23.495], [5.154, 8.714, 21.536], [3.602, 8.497, 17.805], [2.289, 3.415, 18.113], [1.32, 3.458, 22.021], [2.759, 3.456, 23.548], [5.201, 6.962, 23.494], [9.156, 5.208, 23.121], [8.596, 8.782, 18.173], [8.01, 3.458, 23.55], [2.433, 1.708, 21.733], [10.166, 1.76, 19.408], [7.589, 7.087, 17.896], [3.702, 3.408, 19.615], [7.46, 3.425, 18.016], [6.297, -0.007, 19.928], [2.76, -0.043, 23.547], [5.6, 4.449, 17.63], [8.945, 3.481, 19.568], [1.055, 0.006, 19.851], [7.682, 1.709, 21.734], [3.905, 5.207, 23.122], [3.906, 8.706, 23.121], [6.57, 3.459, 22.022], [3.273, 5.396, 18.095], [10.008, 5.157, 19.49], [10.104, 8.749, 19.493], [2.432, 8.708, 21.733], [8.542, 5.208, 17.638], [5.642, 0.782, 15.211], [9.04, 0.065, 19.753], [1.005, 3.448, 19.878], [3.572, 1.711, 17.764], [6.282, 3.48, 19.868], [1.82, 6.815, 16.069], [0.78, 5.079, 17.906], [4.867, 1.678, 19.46], [1.319, -0.042, 22.022], [9.156, 1.708, 23.123], [10.451, 3.463, 23.491], [10.405, 1.715, 21.537], [9.022, 6.889, 19.537], [8.011, 6.958, 23.547], [1.32, 6.958, 22.019], [9.156, 8.708, 23.122], [2.76, 6.956, 23.545], [10.404, 8.717, 21.536], [10.404, 5.216, 21.536], [4.908, 8.683, 19.426], [6.262, 6.827, 16.342], [0.973, 8.772, 17.996], [2.222, 7.107, 18.382], [2.432, 5.206, 21.733], [2.245, -0.006, 18.021], [6.57, 6.958, 22.021], [6.171, 1.644, 17.922], [6.569, -0.043, 22.021], [3.732, 7.034, 19.826], [7.683, 5.207, 21.735], [10.451, 6.963, 23.492], [6.263, 6.853, 19.489], [3.905, 1.707, 23.123], [5.155, 1.713, 21.539], [5.2, 3.462, 23.494], [5.201, -0.041, 23.493], [5.154, 5.216, 21.538], [10.369, 5.664, 16.066], [9.091, 7.408, 16.115], [3.75, -0.092, 19.465], [7.666, 1.385, 14.854], [2.002, 8.537, 14.564], [7.196, 3.146, 15.942], [6.18, 6.812, 14.266], [0.4, 6.923, 12.843], [4.862, 9.371, 16.054], [3.787, 5.744, 16.02], [9.217, 8.197, 12.433], [10.495, 4.681, 14.156], [7.718, 3.192, 10.611], [2.914, 3.762, 16.187], [4.918, 2.657, 16.124], [4.263, 7.672, 14.738], [4.924, 4.721, 14.3], [2.672, 10.036, 15.976], [8.723, 1.737, 17.838], [6.163, 9.063, 17.832]]}, "notes_on_the_results": {"known_limit": "Where our DFT code holds a lanthanide's 4f shell in the core, it uses pslibrary's PAW files with an added f projector. That projector was set by agreement with VASP, so a repeat in VASP isn't wholly independent. "}, "run_times": ["melt and quench of 2 cells with the learned potential PET-MAD, 64 runs (164 atoms): 2,110 to 5,670 s each on 4 vCPUs (AMD EPYC, Intel Xeon).", "r²SCAN relaxation in VASP, 128 runs (164 atoms): 1,532 to 10,243 s each on 16 vCPUs (AMD EPYC, Intel Xeon).", "HSE06 single point in VASP, 4 runs (164 atoms): 1,679 to 2,540 s each on 16 vCPUs (AMD EPYC, Intel Xeon)."]}